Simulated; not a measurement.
{"formula": "Y2FeO5", "space_group": "Pnma", "property": "electric field gradients and quadrupole couplings", "method": {"name": "r²SCAN+U (U = 2.5 eV on Fe)", "program": "dft", "known_error": "In our tests on 74 crystals, none a known magnet or with a U, 83 quadrupole couplings lay typically 10% from the measured ones, but small ones can be far off, and in four salts with nearly degenerate d orbitals Fe's Mössbauer splittings were mostly 1.6 to 3 times too large."}, "notes": ["The gradients are for atoms at rest. Vzz is the tensor's principal value of largest size. A coupling is the size of eQVzz/h, for the isotope's tabulated quadrupole moment Q (Stone, IAEA, INDC(NDS)-0833, 2021). A site's number counts its element's sites in the structure's order.", "The gradients are those of the magnetic state, whose order, uneven filling of the orbitals or slight distortion can give a site a gradient or an asymmetry that the structure's symmetry forbids. Where it makes a site's atoms differ, the largest is given. An NQR line leaves out the hyperfine field of that order, which would split it.", "The remaining notes are on the crystal's structure and ground state.", "r²SCAN+U can choose the wrong magnetic order, or give one to a crystal that really has none."], "caution": "Some of these results are doubtful; see the notes after them.", "structure": {"cell": {"a": 10.354, "b": 3.661, "c": 11.143}, "sites": [["Y", "4c", 0.0967, 0.25, 0.2176], ["Y", "4c", 0.1358, 0.25, 0.5577], ["Fe", "4c", 0.1919, 0.25, 0.875], ["O", "4c", 0.0205, 0.25, 0.8337], ["O", "4c", 0.214, 0.25, 0.0371], ["O", "4c", 0.2485, 0.25, 0.379], ["O", "4c", 0.2639, 0.25, 0.7247], ["O", "4c", 0.4853, 0.25, 0.1026]], "relaxed_in": "r²SCAN+U (U = 2.5 eV on Fe)", "starting_structure": "a calculated one from the Alexandria database"}, "values": {"sites": {"Y1": {"Vzz_1e21_V_per_m2": 4.77, "asymmetry": 0.84}, "Y2": {"Vzz_1e21_V_per_m2": 4.25, "asymmetry": 0.09}, "Fe": {"Vzz_1e21_V_per_m2": 5.12, "asymmetry": 0.91}, "O1": {"Vzz_1e21_V_per_m2": 4.37, "asymmetry": 0.19, "Vzz_axis": "towards a neighbouring Fe", "isotope": "17O", "quadrupole_coupling_size_MHz": 2.7, "highest_NQR_line_MHz": 0.805}, "O2": {"Vzz_1e21_V_per_m2": 7.82, "asymmetry": 0.45, "Vzz_axis": "towards a neighbouring Fe", "isotope": "17O", "quadrupole_coupling_size_MHz": 4.84, "highest_NQR_line_MHz": 1.4}, "O3": {"Vzz_1e21_V_per_m2": 11.6, "asymmetry": 0.52, "Vzz_axis": "along b", "isotope": "17O", "quadrupole_coupling_size_MHz": 7.16, "highest_NQR_line_MHz": 2.05}, "O4": {"Vzz_1e21_V_per_m2": 7.96, "asymmetry": 0.41, "Vzz_axis": "towards a neighbouring Fe", "isotope": "17O", "quadrupole_coupling_size_MHz": 4.93, "highest_NQR_line_MHz": 1.43}, "O5": {"Vzz_1e21_V_per_m2": -0.59, "asymmetry": 0.56, "Vzz_axis": "along a", "isotope": "17O", "quadrupole_coupling_size_MHz": 0.364, "highest_NQR_line_MHz": 0.104}}}, "ground_state": {"method": "r²SCAN+U", "program": "dft", "energy_above_hull_meV_per_atom": 57, "magnetic_order": "ferromagnetic", "kind_of_order_is_decided_in_this_method": false}, "notes_on_the_results": {"notes": ["By Löwdin's projections, O2's p orbital along the axis of Vzz holds 1.53 electrons, and the two across it 1.73 each on average; O3's p orbital along the axis of Vzz holds 1.52 electrons, and the two across it 1.76 each on average; O4's p orbital along the axis of Vzz holds 1.53 electrons, and the two across it 1.73 each on average. These counts move charge from anions to cations, so they compare only between sites with like neighbours, and to about 0.03 electron. In our tests such counts followed large changes of a gradient, but not always those of about 10%.", "At Y1, Y2 and Fe, a coarser mesh of k-points may change the gradient by up to a quarter, or by 0.04 × 10²¹ V/m² where it is small.", "Where the asymmetry is near 1, Vzz's sign and axis say little.", "The remaining notes are on the crystal's structure and ground state.", "The magnetic order is undecided, since the lowest states are too close to rank with confidence.", "The electrons with a U may settle in several states, and this is the lowest that a search found in this cell.", "The ground state's Fermi level lies about 1.6 eV below a gap of about 0.6 eV, with 4 holes between them for every 32 atoms.", "The crystal comes out as a metal with its U, which suits insulators: a U favours moments, and an order of charges or orbitals that would open a gap can be missed."]}, "run_times": {"this_property": ["r²SCAN+U single point with electric field gradients, 2 runs (32 atoms, spin-polarised): 51 s (126 k-points) and 1.7 min (264 k-points) on 16 vCPUs (AMD EPYC).", "r²SCAN+U single point (32 atoms, 240 k-points, spin-polarised): 1.8 min on 16 vCPUs (AMD EPYC).", "Together these used 69 vCPU-minutes."]}}